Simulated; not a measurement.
{"formula": "TlUO2(HSeO3)(SeO3)", "space_group": "P2_1/c", "property": "a calculation that gave no result", "of": {"calculation": "Bader's analysis"}, "method": {"name": "Bader's analysis, for the crystal as relaxed in r²SCAN", "program": "dft"}, "notes": ["The remaining notes are on the crystal's structure and ground state.", "Where empty 5f levels set the gap, that in r²SCAN can be far narrower than a hybrid functional's, and we haven't tested it against measurement.", "With spin–orbit coupling a gap in r²SCAN is usually too narrow, so it needn't be nearer the real one than the gap without."], "caution": "The crystal's structure or ground state is in some doubt; see the notes after the results.", "structure": {"cell": {"a": 8.458, "b": 10.281, "c": 12.395, "beta": 126.98}, "sites": [["Tl", "4e", 0.232, 0.0559, 0.453], ["U", "4e", 0.3098, 0.7106, 0.6849], ["H", "4e", 0.0866, 0.1502, 0.8278], ["Se", "4e", 0.2115, 0.1222, 0.0961], ["Se", "4e", 0.3069, 0.03, 0.8164], ["O", "4e", 0.0479, 0.1996, 0.9457], ["O", "4e", 0.1032, 0.1355, 0.756], ["O", "4e", 0.1763, 0.5974, 0.215], ["O", "4e", 0.2089, 0.5313, 0.5419], ["O", "4e", 0.3098, 0.6093, 0.8032], ["O", "4e", 0.3217, 0.6967, 0.0673], ["O", "4e", 0.3851, 0.1025, 0.7346], ["O", "4e", 0.4268, 0.1752, 0.1279]], "relaxed_in": "r²SCAN", "starting_structure": "a measured one from the Crystallography Open Database"}, "ground_state": {"method": "r²SCAN", "program": "dft", "energy_above_hull_meV_per_atom": 0, "magnetic_order": "none"}, "notes_on_the_results": {"notes": ["The DFT code has no result, since this run didn't finish.", "The remaining notes are on the crystal's structure and ground state.", "The ground state's band edges weren't searched for again with spin–orbit coupling, so its gap with that may be too wide."]}, "run_times": {"this_calculation": ["r²SCAN single point with Bader charges, stopped by an error, 3 runs (52 atoms, 54 k-points): 3.3 to 9.5 min each on 16 vCPUs (AMD EPYC), summing to 16 min."]}}